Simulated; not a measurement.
{"formula": "Sc6Bi5Te", "space_group": "C2/m", "property": "surface energy and work function", "of": {"face": "(1 3 1)", "termination": "Sc6Bi5Te, with Sc6Bi5Te at 2.98 Å beneath it as cut"}, "method": {"name": "r²SCAN+rVV10 on a slab", "program": "dft", "known_error": "In our r²SCAN tests, work functions were 0.2 eV too low on average and up to 0.7 (37 faces of 16 crystals), and five elements' mean surface energies within 21% of measurement; compounds' are untested."}, "notes": ["The surface stress is rough: in our test on one face of a metal, it went from 0.8 to 1.9 N/m with the mesh and the thickness.", "The cut breaks 9.4 Sc–Bi (2.97 to 2.98 Å) and 1.9 Sc–Te (3.00 Å) bonds per nm², for the two new faces together.", "The slab is bare and stoichiometric. A learned potential (PET-OMat) chose its cut and starting positions, from which r²SCAN+rVV10 relaxed it. A reconstruction may have been missed, and no other thickness was tried.", "The values leave out spin–orbit coupling."], "structure": {"cell": {"a": 7.298, "b": 12.656, "c": 7.299, "beta": 109.45}, "sites": [["Sc", "4i", 0.2486, 0, 0.7513], ["Sc", "8j", 0.2488, 0.1675, 0.249], ["Bi", "2a", 0, 0, 0], ["Bi", "4g", 0, 0.3338, 0], ["Bi", "4h", 0, 0.1667, 0.5], ["Te", "2d", 0, 0.5, 0.5]], "relaxed_in": "r²SCAN+rVV10", "starting_structure": "a calculated one from the Alexandria database", "slab": {"atoms": 48, "thickness_A": 11.9, "surface_cell": {"a": 9.43, "b": 11.92, "gamma": 71.6}}}, "values": {"surface_energy_J_per_m2": 0.63, "work_function_eV": 3.91, "tensile_surface_stress_averaged_over_directions_N_per_m": 1.5, "outer_atoms_move_out_from_slab_middle_A": {"Sc": -0.21, "Bi": 0.21, "Te": 0.1}}, "ground_state": {"method": "r²SCAN+rVV10", "program": "dft", "energy_above_hull_meV_per_atom": 5, "magnetic_order": "none"}, "run_times": {"this_property": ["The learned potential PET-OMat, first guess at the structure, which DFT may not use (12 atoms): 7 s on 4 vCPUs (AMD EPYC).", "The learned potential PET-OMat, screening and relaxations of candidate slabs, 3 runs (at most 112 atoms): from 34 s (1 face) to 3.1 min (17 faces) on 16 vCPUs (AMD EPYC), summing to 4.4 min.", "r²SCAN+rVV10 relaxation in a fixed cell, 4 runs (cell with vacuum): from 32 s (24 atoms, 25 k-points, 4 steps) to 81 s (48 atoms, 16 k-points, 4 steps) on 16 vCPUs (AMD EPYC), summing to 3.5 min.", "r²SCAN+rVV10 single point, 7 runs: from 47 s (24 atoms, 64 k-points, cell with vacuum) to 1.8 min (48 atoms, 30 k-points, cell with vacuum) on 16 vCPUs (AMD EPYC), summing to 7.8 min.", "Together these used 4.2 vCPU-hours.", "These runs were for 4 cuts of its faces together."]}}